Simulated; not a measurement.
{"formula": "Mn3Ge", "space_group": "Pm-3m", "property": "lattice thermal conductivity", "of": {"temperature_K": 300}, "method": {"name": "the phonons' Boltzmann equation with three-phonon, four-phonon and isotope scattering but none by electrons or spins, and wave-like tunnelling between branches, on forces from r²SCAN", "program": "The DFT code, phono3py 4.13 and FourPhonon 1.3, with our own scripts for the force constants", "known_error": "In our test on six metals, against the lattice's part in published calculations that have the electrons' scattering, three came within 15% and three were about 2 to 4 times too high, and four carbides and nitrides that we checked for their high values were 4 to 9 times too high."}, "notes": ["The conductivity is a mean over directions, for the perfect lattice as it is at 0 K, whether or not that survives to this temperature.", "The force constants were fitted to the forces in 54 randomly displaced supercells, without the long-range forces of Born charges, which need a gap.", "In r²SCAN the crystal has no gap, or one of under 0.1 eV. Heat that electrons carry, which is most of a good metal's, is left out, and so is their scattering of phonons. In our test, InAs, InSb and black phosphorus, whose calculated gaps are under 0.1 eV, came within 13% of their measured conductivities. Cu, TiC and θ-TaN came within 15% of the lattice's part in published calculations that have that scattering, but W was 4 times as high. Al was about 2 to 3.5 times as high as published even without it. TiN, HfN, TaC and NbC, which were checked for their high values, were 4 to 9 times as high as published lattice parts.", "The strongest bonds set the cubic forces' share, which says little of a loosely held atom.", "The carriers' medians are weighted by the heat that each mode carries, and that of the free path needn't be the product of the other two. These medians follow whichever modes still carry the heat, so more scattering can raise them.", "Branches are counted from the lowest at each wavevector.", "The phonons' mesh has 3,375 wavevectors, and a listed mode's share of the heat is that of all its equivalent wavevectors together. The modes nearest Γ also stand for the longer waves that the mesh misses, so their shares, and those of the lowest frequencies, depend on the mesh.", "Tunnelling between branches is in the conductivity, and is left out of the shares of the heat and of the medians. Tunnelling isn't calculated again for any figure in grains, with one isotope or without four-phonon scattering.", "The grains' walls are taken to scatter every phonon.", "The heat capacity and the diffusivity too are the vibrations' alone.", "The supercells' electrons are smeared by 0.2 eV, which weakens any anomaly that comes from the Fermi surface.", "Wavevectors q are in the reciprocal axes of the conventional cell.", "The remaining notes are on the crystal's structure and ground state.", "A real form can lie above another if it is made at high pressure or temperature. DFT can also misrank two forms, as r²SCAN puts rutile above anatase, and hcp Co above bcc.", "A non-collinear magnetic order, of which none was calculated, may be lower.", "r²SCAN can give a metal moments that are too large, or that the real one lacks, and can choose the wrong order.", "r²SCAN's large moments on Mn made several metals' volumes over 5% too large in our tests."], "caution": "Some of these results are doubtful; see the notes after them.", "structure": {"cell": {"a": 3.809}, "sites": [["Mn", "3c", 0, 0.5, 0.5], ["Ge", "1a", 0, 0, 0]], "relaxed_in": "r²SCAN", "starting_structure": "a calculated one from the Materials Project"}, "values": {"conductivity_W_per_m_K": 17, "isotopically_pure_conductivity_W_per_m_K": 18, "conductivity_in_100_nm_grains_W_per_m_K": 14, "lattice_thermal_diffusivity_mm2_per_s": 6.2, "isochoric_heat_capacity_MJ_per_m3_K": 2.8, "heat_carriers": {"median_free_path_nm": 15, "median_speed_km_per_s": 2.4, "median_lifetime_ps": 6.0, "percent_of_heat_capacity_that_carries_half_the_heat": 14}, "frequency_below_which_heat_is_carried_cm-1": {"50%": 146, "90%": 212}, "percent_of_heat_by_frequency_cm-1": {"0 to 25": 2, "25 to 50": 8, "50 to 75": 7, "75 to 100": 8, "100 to 125": 12, "125 to 150": 15, "150 to 175": 15, "175 to 200": 17, "200 to 225": 10, "225 to 250": 4, "over 250": 1}, "percent_of_heat_by_branch": {"1": 16, "2": 15, "3": 20, "4": 7, "5": 5, "6": 5, "7 to 12": 32}, "modes_that_carry_the_most_heat": [{"branch": 3, "at": "q = (1/15, 0, 0)", "equivalent_wavevectors": 6, "frequency_cm-1": 29, "speed_km_per_s": 4.8, "lifetime_ps": 66, "percent_of_heat": 2.1}, {"branch": 3, "at": "q = (1/15, 1/15, 0)", "equivalent_wavevectors": 12, "frequency_cm-1": 45, "speed_km_per_s": 5.3, "lifetime_ps": 23, "percent_of_heat": 1.6}, {"branch": 3, "at": "q = (2/15, 1/15, 0)", "equivalent_wavevectors": 24, "frequency_cm-1": 68, "speed_km_per_s": 4.9, "lifetime_ps": 11, "percent_of_heat": 1.1}, {"branch": 1, "at": "q = (2/15, 1/15, 0)", "equivalent_wavevectors": 24, "frequency_cm-1": 38, "speed_km_per_s": 3.1, "lifetime_ps": 22, "percent_of_heat": 0.8}, {"branch": 3, "at": "q = (1/5, 2/15, 1/15)", "equivalent_wavevectors": 48, "frequency_cm-1": 111, "speed_km_per_s": 4.3, "lifetime_ps": 5.6, "percent_of_heat": 0.8}, {"branch": 2, "at": "q = (1/15, 1/15, 0)", "equivalent_wavevectors": 12, "frequency_cm-1": 31, "speed_km_per_s": 3.6, "lifetime_ps": 23, "percent_of_heat": 0.8}, {"branch": 2, "at": "q = (1/15, 0, 0)", "equivalent_wavevectors": 6, "frequency_cm-1": 22, "speed_km_per_s": 3.7, "lifetime_ps": 39, "percent_of_heat": 0.7}, {"branch": 1, "at": "q = (1/15, 0, 0)", "equivalent_wavevectors": 6, "frequency_cm-1": 22, "speed_km_per_s": 3.7, "lifetime_ps": 39, "percent_of_heat": 0.7}], "heat_capacity_weighted_anharmonic_linewidth_percent_of_frequency": 0.75, "cubic_forces_at_classical_thermal_displacements_percent_of_harmonic": 16, "four_phonon_percent_of_heat_carrying_phonons_scattering": 11, "tunnelling_percent_of_conductivity": 1}, "ground_state": {"method": "r²SCAN", "program": "dft", "energy_above_hull_meV_per_atom": 21, "magnetic_order": "antiferromagnetic"}, "notes_on_the_results": {"notes": ["The forces are those of the antiferromagnetic state that was calculated, at 0 K. Its spins then have less symmetry than the crystal, so the fit averages the force constants over their domains, and misses the harmonic forces by 12.3%. Heat that the spins carry is left out, and so is their scattering of phonons. That scattering would lower the lattice's part, above all where the spins are disordered.", "The conductivity would be 16% higher without four-phonon scattering, and 8% lower in the relaxation-time approximation.", "Our own correction for the longest sound waves, which phono3py's mesh samples poorly, gives 3% of the conductivity.", "A separate calculation of its harmonic spectrum, by frozen waves, found no imaginary mode at its own wavevectors.", "The remaining notes are on the crystal's structure and ground state.", "Another structure of this formula, one from our own calculations in space group I4/mmm, lies 15 meV per atom below the crystal.", "In its magnetic order, a distortion strains the crystal by up to 1.4% and shifts atoms by up to 0.07 Å, which is averaged out in the structure that is given."]}, "run_times": {"this_property": ["Drawing of randomly displaced supercells: 1 s on 4 vCPUs (Intel Xeon).", "r²SCAN single point, 58 runs (spin-polarised): from 24 s (32 atoms, 36 k-points) to 1.7 min (40 atoms, 56 k-points) on 16 vCPUs (AMD EPYC), summing to 52 min.", "phono3py and FourPhonon, phonon Boltzmann transport with three-phonon scattering and randomly sampled four-phonon processes, after a fit of force constants to given forces (4 atoms, 3,375 three-phonon q-points): 2.0 min on 16 vCPUs (AMD EPYC).", "Together these used 14 vCPU-hours."]}}